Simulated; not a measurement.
{"formula": "AcZnSbO5", "space_group": "C2/c", "property": "Bader charges", "method": {"name": "r²SCAN, with Bader's analysis of the density", "program": "our DFT code", "known_error": "In our tests on over 100 crystals, our DFT code's and VASP's mean charges of an element differed by 0.01 e in the median, and by about 0.3 e at most, in perchlorates, where our DFT code's match a calculation with all the electrons."}, "notes": ["A Bader charge is not an oxidation state: in a salt it's usually smaller, and in an alloy it also counts how the atoms share the space.", "Our own script averages the atoms' charges, and gives any maximum of the density on a bond between two like atoms of a non-metal or metalloid to those atoms.", "The values leave out spin–orbit coupling.", "The remaining notes are on the crystal's structure and ground state.", "The gap in r²SCAN is typically 20 to 30% too narrow, by our tests."], "structure": {"cell": {"a": 6.713, "b": 9.56, "c": 7.382, "beta": 110.17}, "sites": [["Zn", "4e", 0, 0.3134, 0.25], ["Ac", "4e", 0, 0.6614, 0.25], ["Sb", "4a", 0, 0, 0], ["O", "4e", 0, 0.9296, 0.25], ["O", "8f", 0.0986, 0.1932, 0.0875], ["O", "8f", 0.1959, 0.4445, 0.4344]], "relaxed_in": "r²SCAN", "starting_structure": "a calculated one from the Alexandria database"}, "values": {"mean_charges_e": {"Zn": 1.3, "Ac": 2.36, "Sb": 3.08, "O": -1.35}, "mean_basin_volumes_Å3": {"Zn": 10.9, "Ac": 21.5, "Sb": 8.9, "O": 14.0}}, "ground_state": {"method": "r²SCAN", "program": "our DFT code", "energy_above_hull_meV_per_atom": 6, "magnetic_order": "none"}, "run_times": {"this_property": ["Our DFT code, r²SCAN single point with Bader charges (16 atoms, 180 k-points): 10 s on 16 vCPUs (AMD EPYC)."]}}